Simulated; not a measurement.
{"material": "amorphous Al₃O₃N", "defect": "holes trapped by the film itself, singly and as a closed-shell pair", "method": "These results are calculated by density functional theory, in the hybrid HSE06 unless a key names another functional. The film is modelled by 6 periodic cells, with no surface, which were chosen from 12 for a low energy and a wide gap. First the learned potential PET-MAD-S 1.6 quenched them from the melt at about 60 K/ps, with springs to keep hot anions from pairing. r²SCAN then aged each by keeping whichever of over 100 local disturbances lowered it, and r²SCAN+rVV10 relaxed it to zero stress. Plain r²SCAN then relaxed its atoms once more. Each site is one cell, with the deepest trap that was found in it at each charge. A pair can lie elsewhere than a single carrier, or switch several bonds, so U needn't be one trap's. Our plane-wave PAW DFT code relaxed each charge at fixed volume and spin, first in r²SCAN (500 eV) from distorted starts and from the neighbouring charges' structures, and then in HSE06 (450 eV) from the best of those, at the k-point (¼, ¼, ¼), with Γ too for the band edges. Spin–orbit coupling and zero-point motion are left out. Charged cells have Kumagai and Oba's correction, and vertical levels that of Gake et al., both in our own code, with the film's dielectric constants from perturbation theory in r²SCAN, at Γ in one to three of its cells.", "known_error": "In our tests, mostly on vacancies, H and main-group guests in oxides and nitrides, a site's thermodynamic level in HSE06 moved by 0.05 eV in VASP at the same structures (root mean square), by 0.2 in a cell four times as large, and by 0.2 with 60% more starts, which moved a mean of six sites by 0.1. Most hardly moved, and a few by 1 eV or more. Those starts moved HSE06's vertical levels by 0.4 eV, and formation energies in both HSE06 and r²SCAN by 0.2, apart from two sites in Si₃N₄. Where we compared them, HSE06's gaps of such cells lay from about 1.5 eV under measured ones (SiO₂ and AlN) to about 1 over (Nb₂O₅), so whether a level near an edge is in a real film's gap isn't settled.", "check_against_measurements": "We found no measured level of an identified defect in an amorphous nitride. In HSE06, eleven vertical levels in amorphous oxides were 0.9 eV from measured absorption, photoemission and detrapping energies (root mean square), which misses our bar of 0.6, though an absorption also has the attraction that these leave out. The error in a change was 1.2 eV, against 2.1 for predicting none. HSE06's thermodynamic levels in two silicate glasses failed against redox potentials in melts: under 80% of pairs were in order, and changes were worse than predicting none. A melt compensates each charge and these cells don't, and the errors follow the defect's charge, by about 1 eV for each unit.", "definitions": "A level is the Fermi level at which two relaxed charges are equal in energy, whatever barrier lies between them. A vertical level keeps the atoms of its first charge, and has no attraction between electron and hole. Each method's edges are its own highest filled and lowest empty levels of the same cell with nothing added. They can be tail states, and they and the film's own traps can lie on the miscoordinated atoms that a fast quench leaves. U is the level at which a charge gains an electron less that at which it loses one. A carrier counts as spread if under about half of it lies in a sphere of 15 atoms' volume. So small a cell can't hold a shallow, hydrogen-like state. A state with no unpaired electron is spin-restricted. Each method has its own state of each charge, which is the lowest that it found, except that one with a spread carrier has to be 0.7 eV lower to count. Charges that weren't tried can be lower, as the film itself can trap further carriers. A bond is any contact within 0.45 Å of the covalent radii's sum that no third atom bridges at over 80°. An atom's spin or share is that in its Voronoi cell.", "charges_tried": ["+2", "+1", "0"], "site": "5 of 6", "the_host_cells_atoms_by_number_of_bonds_in_r2scan": {"Al": {"4": 36, "5": 11, "6": 1}, "N": {"3": 1, "4": 15}, "O": {"2": 4, "3": 42, "4": 2}}, "structure_before_relaxing_made_from_the_r2scan_host": {"lattice_angstrom": [[10.747, 0.063, -0.013], [0.063, 10.607, -0.083], [-0.013, -0.084, 10.771]], "positions_angstrom": {"Al1": [4.97, 9.15, 8.51], "Al2": [7.06, 2.81, 0.68], "Al3": [4.66, 8.44, 1.82], "Al4": [0.0, 4.82, 3.97], "Al5": [1.04, 0.52, 3.96], "Al6": [10.38, 3.43, 6.96], "Al7": [1.44, 8.41, 1.84], "Al8": [4.09, 1.99, 5.47], "Al9": [0.85, 1.63, 9.69], "Al10": [5.42, 4.84, 6.06], "Al11": [10.29, 10.41, 0.1], "Al12": [6.52, 3.32, 3.67], "Al13": [8.09, 8.86, 5.52], "Al14": [4.03, 7.39, 6.82], "Al15": [5.73, 10.06, 4.16], "Al16": [8.5, 2.11, 8.92], "Al17": [7.48, 10.3, 1.66], "Al18": [2.21, 3.86, 5.64], "Al19": [1.38, 2.98, 1.75], "Al20": [2.85, 3.93, 10.62], "Al21": [6.45, 6.98, 9.17], "Al22": [5.55, 5.58, 1.44], "Al23": [3.93, 1.57, 8.52], "Al24": [3.11, 9.58, 5.5], "Al25": [1.36, 7.62, 8.22], "Al26": [2.93, 4.55, 7.99], "Al27": [8.13, 5.8, 4.82], "Al28": [8.09, 5.38, 10.43], "Al29": [6.74, 0.98, 6.61], "Al30": [8.04, 4.92, 7.69], "Al31": [2.77, 5.56, 2.85], "Al32": [5.24, 0.34, 0.28], "Al33": [8.39, 7.1, 2.32], "Al34": [9.85, 7.68, 10.35], "Al35": [8.19, 9.63, 8.49], "Al36": [1.31, 1.1, 6.67], "Al37": [2.24, 10.04, 9.14], "Al38": [3.59, 6.93, 9.96], "Al39": [9.07, 2.25, 4.69], "Al40": [5.78, 6.73, 4.04], "Al41": [5.72, 4.04, 9.25], "Al42": [9.47, 7.08, 7.56], "Al43": [1.74, 6.68, 5.58], "Al44": [10.71, 9.27, 6.23], "Al45": [2.51, 0.35, 1.35], "Al46": [9.08, 4.17, 2.27], "Al47": [4.35, 2.81, 2.24], "Al48": [9.7, 10.02, 3.06], "N49": [9.24, 5.75, 3.33], "N50": [5.91, 3.66, 1.81], "N51": [2.95, 3.99, 1.75], "N52": [4.0, 3.32, 9.25], "N53": [6.61, 4.83, 4.68], "N54": [4.24, -0.02, 9.52], "N55": [9.12, 3.63, 8.21], "N56": [8.16, 6.39, 8.83], "N57": [1.42, 10.25, 5.49], "N58": [4.75, 7.25, 8.58], "N59": [3.85, 3.96, 6.37], "N60": [9.0, 8.8, 7.11], "N61": [6.22, 5.45, 10.39], "N62": [1.72, 5.2, 4.48], "N63": [1.32, 0.25, -0.03], "N64": [2.1, 1.23, 8.31], "O65": [7.52, 2.08, 5.53], "O66": [9.13, 9.28, 9.92], "O67": [1.01, 9.34, 7.9], "O68": [10.09, 1.07, 3.94], "O69": [2.93, 7.86, 5.21], "O70": [4.04, 9.2, 6.99], "O71": [0.74, 9.66, 2.88], "O72": [10.42, 1.7, 6.7], "O73": [3.06, 9.29, 1.68], "O74": [5.86, 9.45, 1.0], "O75": [5.13, 6.57, 5.79], "O76": [7.7, 0.71, 8.09], "O77": [1.78, 1.45, 2.58], "O78": [8.43, 8.83, 2.4], "O79": [6.71, 9.99, 5.69], "O80": [4.35, 7.02, 0.79], "O81": [6.93, 2.8, 9.66], "O82": [8.91, 5.81, 6.4], "O83": [6.84, 1.05, 0.6], "O84": [5.02, 1.48, 6.99], "O85": [0.05, 3.76, 2.51], "O86": [1.3, 4.02, 7.21], "O87": [2.51, 6.42, 7.27], "O88": [9.2, 0.27, 1.57], "O89": [2.66, 5.43, 9.67], "O90": [10.09, 3.72, 5.17], "O91": [0.35, 7.38, 6.38], "O92": [10.68, 6.99, 8.93], "O93": [6.71, 6.59, 2.32], "O94": [8.23, 2.95, 3.2], "O95": [8.49, 3.98, 0.65], "O96": [4.47, 5.87, 3.07], "O97": [2.22, 2.11, 5.33], "O98": [6.73, 0.32, 3.23], "O99": [5.18, 8.48, 3.53], "O100": [2.46, 8.22, 9.53], "O101": [0.21, 8.56, 0.61], "O102": [9.58, 9.32, 4.72], "O103": [4.84, 2.6, 3.97], "O104": [6.29, 4.57, 7.62], "O105": [1.75, 6.79, 2.25], "O106": [9.85, 1.3, 9.79], "O107": [1.32, 3.09, -0.06], "O108": [6.67, 8.85, 8.88], "O109": [7.43, 7.43, 4.73], "O110": [4.07, 1.28, 1.29], "O111": [8.97, 6.67, 0.65], "O112": [4.11, 0.18, 4.8]}}, "gap_in_hse06_ev": 4.52, "gap_in_r2scan_ev": 3.7, "levels": [{"charges": "+2/+1", "above_valence_edge_in_hse06_ev": 1.1, "below_conduction_edge_in_hse06_ev": 3.42, "above_valence_edge_in_r2scan_ev": 0.29}, {"charges": "+1/0", "above_valence_edge_in_hse06_ev": 0.89, "below_conduction_edge_in_hse06_ev": 3.63, "above_valence_edge_in_r2scan_ev": 0.36}, {"charges": "+2/0", "above_valence_edge_in_hse06_ev": 1.0, "below_conduction_edge_in_hse06_ev": 3.53, "above_valence_edge_in_r2scan_ev": 0.33}], "vertical_levels": [{"from_charge": "+1", "to_charge": "0", "above_valence_edge_in_hse06_ev": 2.57, "below_conduction_edge_in_hse06_ev": 1.95}], "u_by_charge_in_hse06_ev": {"+1": -0.21}, "states_in_hse06": [{"charge": "+2", "unpaired_electrons": 0, "carriers": "bound", "lowest_of_the_charges_tried_at_fermi_levels": "below 1.00 eV", "correction_included_in_hse06_ev": 0.48, "new_bonds_between_anions": ["N50–N61 at 1.60 Å"], "trapped_pairs": [{"what": "two holes, in a new bond", "mainly_on": [{"atom": "N50", "bonds": "N at 1.60, Al at 1.84, Al at 1.87, Al at 2.02 Å"}, {"atom": "N61", "bonds": "N at 1.60, Al at 1.85, Al at 1.90, Al at 1.96 Å"}]}], "other_minima": [{"uncorrected_energy_over_this_in_hse06_ev": 1.35, "unpaired_electrons": 0}], "unpaired_electrons_tried_in_either_method": [0], "starts": {"HSE06": 2, "r²SCAN": 12}, "largest_force_ev_per_angstrom": 0.019, "relaxed_positions_of_atoms_that_moved_over_0.15_angstrom": {"Al5": [0.97, 0.4, 3.84], "Al7": [1.35, 8.36, 1.71], "Al8": [4.15, 1.74, 5.25], "Al10": [5.53, 5.02, 6.3], "Al12": [6.72, 3.12, 4.24], "Al18": [2.41, 3.95, 5.73], "Al21": [6.53, 7.21, 8.77], "Al22": [5.31, 5.66, 1.72], "Al25": [1.37, 7.6, 8.52], "Al27": [8.21, 5.7, 4.99], "Al28": [7.75, 5.46, 10.98], "Al30": [8.13, 4.97, 8.1], "Al33": [8.34, 7.14, 2.6], "Al34": [9.55, 7.53, 10.32], "Al39": [9.25, 2.23, 4.84], "Al41": [5.66, 3.86, 9.32], "Al42": [9.7, 7.19, 7.31], "N50": [5.84, 3.75, 1.37], "N53": [6.62, 4.82, 4.86], "N56": [7.97, 6.35, 9.36], "N59": [3.89, 4.41, 6.57], "N61": [5.93, 4.75, 10.97], "O66": [8.97, 9.21, 9.9], "O67": [1.06, 9.2, 7.86], "O71": [0.63, 9.58, 2.76], "O72": [10.43, 1.82, 6.4], "O75": [5.37, 6.79, 5.98], "O78": [8.3, 8.88, 2.48], "O82": [8.7, 5.91, 6.69], "O87": [2.38, 6.57, 7.4], "O90": [9.96, 3.92, 5.27], "O91": [0.22, 7.35, 6.06], "O93": [6.72, 6.44, 2.4], "O96": [4.43, 5.83, 3.27], "O97": [2.45, 2.2, 5.43], "O100": [2.49, 8.25, 9.71], "O101": [0.11, 8.44, 0.46], "O103": [4.98, 2.59, 3.9], "O104": [6.34, 4.74, 7.9], "O108": [6.66, 8.96, 8.48], "O109": [7.57, 7.4, 4.65], "O111": [8.89, 6.69, 0.93], "O112": [4.13, 0.04, 4.7]}}, {"charge": "+1", "unpaired_electrons": 1, "carriers": "bound", "correction_included_in_hse06_ev": 0.21, "atoms_with_most_spin": [{"atom": "N53", "spin": 0.85, "bonds": "Al at 1.88, Al at 1.90, Al at 1.97 Å"}], "other_minima": [{"uncorrected_energy_over_this_in_hse06_ev": 0.14, "unpaired_electrons": 1}, {"uncorrected_energy_over_this_in_hse06_ev": 0.4, "unpaired_electrons": 1}, {"uncorrected_energy_over_this_in_hse06_ev": 0.59, "unpaired_electrons": 1}], "unpaired_electrons_tried_in_either_method": [1], "starts": {"HSE06": 6, "r²SCAN": 7}, "largest_force_ev_per_angstrom": 0.029, "relaxed_positions_of_atoms_that_moved_over_0.15_angstrom": {"Al12": [6.66, 2.82, 3.74], "Al39": [9.23, 2.22, 4.8], "Al40": [5.69, 6.96, 4.0], "N53": [6.73, 4.48, 4.8], "O72": [10.36, 1.77, 6.51], "O78": [8.29, 8.91, 2.52], "O94": [8.38, 2.88, 3.24], "O98": [6.61, 0.61, 3.18]}}, {"charge": "0", "unpaired_electrons": 0, "lowest_of_the_charges_tried_at_fermi_levels": "above 1.00 eV", "unpaired_electrons_tried_in_either_method": [0], "starts": {"HSE06": 2, "r²SCAN": 3}, "largest_force_ev_per_angstrom": 0.015}]}